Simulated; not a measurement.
{"formula": "V2Rh3Ir3", "space_group": "Pm", "property": "optical response and colour of a metal", "method": {"name": "r²SCAN", "program": "dft", "known_error": "In our tests on 21 metals, its reflectance near 633 nm missed the measured one by 4 percentage points in the median, but by 19 to 28 in copper, TiN and AuAl₂, and in an earlier test by 38 in VN."}, "notes": ["The spectrum is that of independent particles, without local fields or spin–orbit coupling. The free electrons' damping isn't calculated, but taken as 0.1 eV. The transitions between bands are smeared by 0.1 eV, and their lifetimes, which would smooth peaks and dips, are left out.", "A reflectance is a flat surface's at normal incidence, and the colour is that of its mirror reflection in daylight. They and ε are means over polarisations. The film is free-standing and has that mean ε, and the sunlight is AM1.5G. The sphere is far smaller than the wavelength, and a value for a range is a mean over photon energy.", "The lowest plasmon is taken as the first energy at which ε₁ rises through zero with an ε₂ under 2, or under 5 if that zero is sharp."], "structure": {"cell": {"a": 5.387, "b": 4.306, "c": 5.399, "beta": 119.75}, "sites": [["V", "1a", 0, 0, 0], ["V", "1b", 0.3343, 0.5, 0.6728], ["Rh", "1a", 0.002, 0, 0.5027], ["Rh", "1a", 0.5003, 0, 0.5042], ["Rh", "1b", 0.8353, 0.5, 0.1704], ["Ir", "1a", 0.5007, 0, 1.0011], ["Ir", "1b", 0.3331, 0.5, 0.1698], ["Ir", "1b", 0.8347, 0.5, 0.6709]], "relaxed_in": "r²SCAN", "starting_structure": "a calculated one from the Open Quantum Materials Database"}, "values": {"unscreened_plasma_energy_of_free_electrons_eV": 4.89, "least_unscreened_plasma_energy_over_polarisations_eV": 4.66, "polarisation_of_plasmon_and_onset": "in the direction in which the crystal conducts best", "lowest_plasmon_eV": null, "interband_onset_eV": null, "reflectance_percent": {"450 nm": 72, "550 nm": 70, "633 nm": 68, "650 nm": 68}, "permittivity_at_633_nm": {"ε1": 9.9, "ε2": 61}, "interband_ε2": {"0.5 eV": 54, "0.75 eV": 44, "1 eV": 38, "1.25 eV": 48, "1.5 eV": 55, "2 eV": 60, "3 eV": 32, "5 eV": 8.8}, "colour_CIELAB": {"L*": 87, "a*": -1, "b*": -2, "C*": 2}, "sunlight_absorbed_by_an_opaque_piece_percent": 33, "daylight_through_a_10_nm_film_percent": 5, "width_of_hyperbolic_range_eV": 0.0, "absorption_of_a_small_sphere_in_water_um2_per_um3": {"400 to 700 nm": 5.3, "700 to 1350 nm": 2.1}, "mean_interband_ε2_from_800_to_2500_nm": 46}, "ground_state": {"method": "r²SCAN", "program": "dft", "energy_above_hull_meV_per_atom": 0, "magnetic_order": "none"}, "notes_on_the_results": {"notes": ["The free electrons' plasma energy is 4.89 eV (5.3 along b, 4.7 at 52° from a and 4.7 at 22° from c). The plasmon is given for light polarised in the direction in which the crystal conducts best. That polarisation's ε₁ first rises through zero at 0.76 eV, but with an ε₂ of 34 that is too damped to count as a plasmon. That polarisation has no plasmon up to 24 eV.", "Up to 8 eV, the mean ε₂ of the transitions between bands has a local peak of 61 at 1.9 eV. For light polarised in the direction in which the crystal conducts best, the ε₂ of the transitions between bands is already over 1 at 0.3 eV, the lowest energy that is looked at, so no onset is given.", "At 633 nm, depending on the polarisation, the reflectance runs from 66 to 71%, a contrast of 5 points.", "The absorption of a small sphere of it in water has no strong, clear peak between 0.5 and 5 eV, but rises to 42 μm² per μm³ by 5 eV. The sphere's plasmon needs ε₁ near −3.5 and a small ε₂.", "From 2.01 eV to 2.29 eV, ε₁ is negative for one polarisation and positive for another, and that is the widest of several such stretches. But to count as hyperbolic it has to be larger in size than ε₂ in both, and no such range is 0.05 eV wide. Within that stretch it comes nearest at 2.16 eV, where ε is −9.4 + 63i along b and 8.7 + 58i along a."]}, "run_times": {"this_property": ["r²SCAN single point with independent-particle optics (8 atoms, 576 k-points, 288-point k-mesh for the optics, 140 bands, k·p interpolation between the k-points): 3.4 min on 4 vCPUs (AMD EPYC)."]}}